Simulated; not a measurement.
{"formula": "PbN2Br2", "space_group": "C2/m", "property": "refractive index and optical absorption", "method": {"name": "r²SCAN+rVV10 by independent particles, moved to HSE06's gap, without excitons, local fields, phonons or spin–orbit coupling", "program": "dft", "known_error": "In our tests on 54 crystals with direct gaps over 1.2 eV, it missed the refractive index measured below the gap by 3% on average, while Abbe numbers were about a quarter too high, and absorption near the edge was often only half the measured."}, "notes": ["Local fields would lower the index and the absorption most for light polarised perpendicular to its layers. In our tests on four layered semiconductors, that index less the one within the layers was 0.2 to 0.6 too high, so a large birefringence may be half the real one, and a small one many times too small or of the wrong sign. If p, d or f levels of Pb form a band edge, spin–orbit coupling mixes them, which can brighten a weak or forbidden transition, though not one that parity forbids, and can shrink the spread between polarisations.", "The onsets share the error of HSE06's gap. In our tests on ten halides of Tl or Pb, HSE06 without spin–orbit coupling missed the measured gap by 0.3 eV on average, either way.", "In our tests on five halides of Tl or Pb, HSE06's gap with the coupling was 0.4 to 1.0 eV narrower than the measured one.", "Coordinates of k are in the reciprocal axes of the conventional cell.", "The remaining notes are on the crystal's structure and ground state.", "Without spin–orbit coupling, the gap in r²SCAN+rVV10 of a halide of Tl or Pb is typically about 10% too narrow.", "With spin–orbit coupling a gap in r²SCAN+rVV10 is usually too narrow, so it needn't be nearer the real one than the gap without."], "caution": "Some of these results are doubtful; see the notes after them.", "structure": {"cell": {"a": 7.557, "b": 4.396, "c": 9.453, "beta": 99.32}, "sites": [["Pb", "2a", 0, 0, 0], ["N", "4i", 0.0579, 0, 0.472], ["Br", "4i", 0.3707, 0, 0.1806]], "relaxed_in": "r²SCAN+rVV10", "starting_structure": "a calculated one from the Alexandria database"}, "values": {"refractive_index_at_long_wavelengths": 1.93, "electronic_permittivity": 3.72, "refractive_index_at_589_nm": 2.0, "refractive_index_at_589_nm_by_polarisation": {"nearly perpendicular to the ab plane": 1.94, "along b": 2.02, "at 9° from a": 2.06}, "birefringence_at_long_wavelengths": 0.106, "birefringence_at_589_nm": 0.119, "abbe_number": 17, "onset_of_direct_absorption_at_1_per_μm_eV": 4.03, "onset_above_band_gap_eV": 0.38, "onset_of_direct_absorption_at_10_per_μm_eV": 4.63, "direct_absorption_at_589_nm_per_μm": 0, "efficiency_of_an_ideal_solar_cell_0.5_μm_thick_by_direct_absorption_percent": 0.0}, "ground_state": {"method": "r²SCAN+rVV10", "program": "dft", "energy_above_hull_meV_per_atom": 37, "magnetic_order": "none"}, "notes_on_the_results": {"notes": ["Every transition is moved up by 0.51 eV, which makes the least direct gap 4.01 eV, as in HSE06. The band gap in HSE06 is 3.65 eV, and without phonons nothing is absorbed between the two.", "The transition across r²SCAN+rVV10's least direct gap, at the zone-boundary point k = (0, 0, 0.5), is weak: its Kane energy 2|p|²/m is 0.34 eV, as a mean over polarisations. The first transition at that point whose mean Kane energy is 1 eV or more lies 0.67 eV higher.", "Some polarisation reaches 1 per μm at 4.01 eV, and at 4.36 eV all of them do, a spread of 0.35 eV. The first polarisation lies perpendicular to the ab plane and the last along b, 90° apart.", "Up to 11 eV, the mean ε₂, smoothed by 0.1 eV, has 5 peaks, of which the lowest in energy and the most prominent are 11 at 5.6 eV, 8.5 at 6.2 eV, 1.4 at 8.6 eV and 4.0 at 10.7 eV.", "Spin–orbit coupling, which is left out, narrows the least direct gap by 0.59 eV, and may move the onsets by as much. A solar cell's efficiency could be far from this one."]}, "run_times": {"this_property": ["HSE06 single point with band energies (5 atoms, 36 k-points, bands at 6 k-points): 16 s on 16 vCPUs (Intel Xeon).", "r²SCAN+rVV10 single point with independent-particle optics (5 atoms, 120 k-points, 60-point k-mesh for the optics, 47 bands, k·p interpolation between the k-points): 37 s on 4 vCPUs (Intel Xeon).", "r²SCAN+rVV10 single point with independent-particle optics (5 atoms, 120 k-points, 1 k-point for the optics, 12 empty bands): 20 s on 4 vCPUs (Intel Xeon).", "Together these used 8.1 vCPU-minutes."]}}